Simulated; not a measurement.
{"formula": "MgInGaTe4", "space_group": "I-4", "property": "refractive index and optical absorption", "method": {"name": "r²SCAN+rVV10 by independent particles, moved to HSE06's gap, without excitons, local fields, phonons or spin–orbit coupling", "program": "dft", "known_error": "In our tests on 54 crystals with direct gaps over 1.2 eV, it missed the refractive index measured below the gap by 3% on average, while Abbe numbers were about a quarter too high, and absorption near the edge was often only half the measured."}, "notes": ["The onsets share the error of HSE06's gap. In our tests on 150 semiconductors to which it gave 1 to 4 eV, HSE06 missed the measured gap by 0.3 eV on average, and was up to about 1 eV too narrow in ionic ones.", "The remaining notes are on the crystal's structure and ground state.", "The gap in r²SCAN+rVV10 is typically 20 to 30% too narrow, by our tests.", "With spin–orbit coupling a gap in r²SCAN+rVV10 is usually too narrow, so it needn't be nearer the real one than the gap without."], "caution": "Some of these results are doubtful; see the notes after them.", "values": {"refractive_index_at_long_wavelengths": 2.8, "electronic_permittivity": 7.84, "refractive_index_at_589_nm": 3.28, "refractive_index_at_589_nm_by_polarisation": {"across c": 3.3, "along c": 3.25}, "birefringence_at_long_wavelengths": 0.023, "birefringence_at_589_nm": 0.043, "abbe_number": null, "onset_of_direct_absorption_at_1_per_μm_eV": 2.18, "onset_above_band_gap_eV": 0.05, "onset_of_direct_absorption_at_10_per_μm_eV": 2.67, "direct_absorption_at_589_nm_per_μm": 0, "efficiency_of_an_ideal_solar_cell_0.5_μm_thick_by_direct_absorption_percent": 18.1}, "structure": {"cell": {"a": 6.189, "c": 12.177}, "sites": [["Mg", "2a", 0, 0, 0], ["In", "2c", 0, 0.5, 0.25], ["Ga", "2b", 0, 0, 0.5], ["Te", "8g", 0.2128, 0.2621, 0.6313]], "relaxed_in": "r²SCAN+rVV10", "starting_structure": "a calculated one, made by putting other elements into a structure from the Materials Project or the Crystallography Open Database and relaxing it with the learned potential PET-OMat"}, "ground_state": {"method": "r²SCAN+rVV10", "program": "dft", "energy_above_hull_meV_per_atom": 0, "magnetic_order": "none"}, "notes_on_the_results": {"notes": ["Every transition is moved up by 0.34 eV, which makes the least direct gap 2.16 eV, as in HSE06. The band gap in HSE06 is 2.14 eV, and without phonons nothing is absorbed between the two.", "The transition across r²SCAN+rVV10's least direct gap, at Γ, is allowed: its Kane energy 2|p|²/m is 10.49 eV, as a mean over polarisations (11 across c and 9.5 along c). That is summed over the 3 transitions within about 0.03 eV of the lowest.", "The polarisations' onsets lie close together: their spread, from where one reaches 1 per μm to where all do, is 0.02 eV.", "Up to 9 eV, the mean ε₂, smoothed by 0.1 eV, has peaks of 11 at 3.0 eV and 12 at 5.0 eV.", "The mean index rises by 0.5786 from 656 to 486 nm, for an Abbe number of 4.0, which doesn't count, since the crystal absorbs at or near those wavelengths.", "Sunlight (AM1.5G) offers 11.8 mA/cm² above the band gap of 2.14 eV, of which a film 500 nm thick on a mirror, with no reflection at its front, absorbs 10.7. With only the radiative loss of a perfect absorber with that gap, a film's efficiency would be 18.1%.", "Spin–orbit coupling, which is left out, narrows the least direct gap by 0.31 eV, and may move the onsets by as much. The absorption at 589 nm could then be much stronger. A solar cell's efficiency could be far from this one."]}, "run_times": {"this_property": ["HSE06 single point with band energies (7 atoms, 4×4×4 k-mesh, bands at 2 k-points): 24 s on 16 vCPUs (AMD EPYC).", "r²SCAN+rVV10 single point with independent-particle optics, 2 runs (7 atoms, 75 k-points): 36 s (1 k-point for the optics, 15 empty bands) and 2.3 min (41 empty bands, k·p interpolation between the k-points) on 4 vCPUs (AMD EPYC).", "Together these used 18 vCPU-minutes."]}}